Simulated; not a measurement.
{"formula": "BiSBr", "space_group": "Pnma", "property": "relaxed structure and ground state", "method": {"name": "r²SCAN+D3", "program": "dft", "in_general": "The crystal is relaxed with density functional theory in a plane-wave PAW code, using r²SCAN+D3, with spin. That is r²SCAN, a meta-GGA functional, with the D3(BJ) correction for dispersion forces. DFT starts from a learned potential's guess (PET-MAD or PET-OMat) where that lies near the starting structure, and from the starting structure too where the guess goes far. A few collinear magnetic orders are tried wherever a moment survives, and the relaxation keeps the starting symmetry unless such an order lowers it. All this is at 0 K, for perfectly ordered crystals, without zero-point energy, spin–orbit coupling or a Hubbard U. D3 adds an attraction between pairs of atoms, whose strength goes by their elements and their numbers of neighbours. It is used with Becke–Johnson damping and without its three-body term. D4 has one, but its pair terms differ too, since they depend on charges and have other fitted numbers. In the binding between layers, chains or molecules, that difference outweighed the triples in about half of 38 crystals that we compared. For some elements the pairs' strength can change abruptly with the number of neighbours, which put steps of up to 75 meV per atom in the energies of their measured crystals as we scaled the cells. Such steps turned up with Cr, Mn, Fe, Co, Ni, Ge, Mo, Tc, Ru, Pd, In, Sn, W, Re, Tl and Pb, though seldom with some of them.", "caveats": ["Spin–orbit coupling, which is left out, may narrow this gap. In our tests on 266 insulators with bismuth, pooled over methods from PBE and r²SCAN to hybrids and G₀W₀, it took 0.45 eV off the gap in the median, and up to 1.7."]}, "values": {"volume_Å3_per_atom": 27.48, "density_g_per_cm3": 6.47, "formation_energy_eV_per_atom": -0.654, "band_gap_eV": 2.31, "least_direct_gap_eV": 2.38, "magnetic_order": "none"}, "structure": {"cell": {"a": 8.246, "b": 4.06, "c": 9.848}, "sites": [["Bi", "4c", 0.135, 0.25, 0.1322], ["S", "4c", 0.3344, 0.25, 0.4492], ["Br", "4c", 0.0111, 0.25, 0.6749]], "relaxed_in": "r²SCAN+D3", "starting_structure": "a calculated one from the Materials Project", "before_relaxation": {"space_group": "Pnma", "cell": {"a": 8.39, "b": 4.085, "c": 10.011}, "sites": [["Bi", "4c", 0.128, 0.25, 0.1326], ["S", "4c", 0.3347, 0.25, 0.4524], ["Br", "4c", 0.0126, 0.25, 0.6789]]}}, "notes_on_the_results": {"notes": ["Relaxed BiSBr: space group Pnma, 12 atoms in the primitive cell, 27.48 Å³ per atom, 6.47 g/cm³", "Neighbours: Bi has 3 S (1 at 2.61 and 2 at 2.73 Å) and 4 Br (2 at 3.03 and 2 at 3.58 Å) [1 more S at 3.53 Å]. S has 3 Bi (1 at 2.61 and 2 at 2.73 Å). Br has 4 Bi (2 at 3.03 and 2 at 3.58 Å, the nearest two 84° apart). The shortest Bi–Bi distance is 3.98 Å.", "The strongest bonds, judged by their lengths, form chains, and the shortest contact between those is S–Br at 3.47 Å.", "Formation energy: −0.654 eV per atom, from rhombohedral Bi (space group R-3m), orthorhombic S₈ (space group Fddd) and solid Br₂ (space group Cmce).", "Magnetism: no moments survive from a start with parallel spins.", "Band gap (r²SCAN+D3): 2.31 eV, indirect, from a point near k = (0, 0.19, 0) to a point near k = (0.25, 0, 0.33). The least direct gap is 2.38 eV, at a point near k = (0.25, 0, 0.33). Spin–orbit coupling, which is left out, may narrow this gap. In our tests on 266 insulators with bismuth, pooled over methods from PBE and r²SCAN to hybrids and G₀W₀, it took 0.45 eV off the gap in the median, and up to 1.7. Here k is in the reciprocal axes of the conventional cell."]}, "run_times": {"this_calculation": ["r²SCAN+D3 single point (12 atoms, 36 k-points, spin-polarised): 40 s on 4 vCPUs (Intel Xeon).", "r²SCAN+D3 relaxation (12 atoms, 36 k-points, 8 steps): 67 s on 4 vCPUs (Intel Xeon).", "r²SCAN+D3 relaxation (12 atoms, 126 k-points, 2 steps): 7 s on 16 vCPUs (AMD EPYC).", "r²SCAN+D3 single point with band energies (12 atoms, 36 k-points, bands at 69 k-points): 5 s on 16 vCPUs (AMD EPYC).", "r²SCAN+D3 single point with band energies, 2 runs (12 atoms, 36 k-points): 11 s (bands at 14 k-points) and 19 s (bands at 34 k-points) on 4 vCPUs (Intel Xeon).", "s-dftd3, D3 dispersion energies at several volumes (12 atoms): 1 s on 4 vCPUs (AMD EPYC).", "Together these used 12 vCPU-minutes."]}}